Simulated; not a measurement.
{"formula": "AmI2·2H2O", "space_group": "C2/c", "property": "band gap", "method": {"name": "HSE06, without phonons or spin–orbit coupling, but for the values that name the coupling", "program": "our DFT code", "known_error": "We have no test on such magnets, and in our tests on four magnetic dioxides of actinides HSE06 missed the measured gap by 0.3 eV on average."}, "notes": ["The least direct gap is taken within one spin.", "With americium this gap may depend on the code: in our one test, of its diiodide, VASP's was 0.4 eV narrower than our DFT code's.", "HSE06's band edges were sought on its k-mesh, at points where the ground state's bands lie at or near their edges, and where its own levels pointed to a narrower gap. So a place that symmetry doesn't fix is usually taken from those bands, and is only rough.", "That is with the moments along c, and is only an estimate, since a magnet's band edges may be other states in the two methods.", "Coordinates of k are in the reciprocal axes of the conventional cell.", "The remaining notes are on the crystal's structure and ground state.", "Nearly all the compounds of Am from which the hull is built are copies of like elements' compounds, so a missing competing phase is likelier than usual.", "A partly filled 5f shell has several states in r²SCAN, and a calculation can end in one that is up to 0.1 eV per atom above the lowest, with another gap and another ranking of the magnetic orders. In our tests against measurement, r²SCAN bound trivalent americium too weakly, by about 0.8 eV for each Am atom, and tetravalent by 0.4. So it can make americium divalent where it really isn't.", "The ground state's moments on americium are the spins alone, without the orbital moments that spin–orbit coupling brings. In trivalent americium, the usual kind, the orbital moment cancels the spin, so americium may really have no moment.", "r²SCAN puts the filled 5f levels of americium too high and the empty ones too low, so the real gap may be much wider than r²SCAN's, as it was by 1.5 to 2 eV in our tests of three dioxides.", "r²SCAN can choose the wrong magnetic order, or give one to a crystal that really has none."], "caution": "The crystal's structure or ground state is in some doubt; see the notes after the results.", "values": {"band_gap_eV": 2.46, "gap_type": "indirect, but nearly direct", "valence_top_at": "near k = (0.67, 0, 0.33)", "conduction_bottom_at": "Γ", "least_direct_gap_eV": 2.49, "least_direct_gap_at": "Γ", "band_gap_with_spin_orbit_eV": 1.87}, "structure": {"cell": {"a": 10.215, "b": 7.478, "c": 8.452, "beta": 98.85}, "sites": [["Am", "4e", 0, 0.0981, 0.25], ["O", "8f", 0.0155, 0.1957, 0.9444], ["H", "8f", 0.0641, 0.2647, 0.5939], ["H", "8f", 0.0877, 0.2793, 0.9341], ["I", "8f", 0.2009, 0.4578, 0.3159]], "relaxed_in": "r²SCAN", "starting_structure": "a guess, made by putting other elements into another crystal's structure, with its cell estimated from like compounds, by learned potentials and a fit to DFT's volumes"}, "ground_state": {"method": "r²SCAN", "program": "our DFT code", "energy_above_hull_meV_per_atom": 17, "band_gap_eV": 1.22, "band_gap_with_spin_orbit_eV": 0.62, "magnetic_order": "ferromagnetic", "kind_of_order_is_decided_in_this_method": false}, "notes_on_the_results": {"notes": ["Both edges belong to the majority spin.", "The gap with spin–orbit coupling is HSE06's, less the 0.59 eV that the coupling takes from the gap in r²SCAN on this structure.", "The remaining notes are on the crystal's structure and ground state.", "The magnetic order is undecided, since the lowest states are too close to rank with confidence.", "The gap depends on the order: in r²SCAN and on the same k-points, another state, with opposed spins and no net moment, has a gap that is 0.21 eV wider."]}, "run_times": {"this_property": ["Our DFT code, HSE06 single point with band energies (18 atoms, 30 k-points, bands at 4 k-points, spin-polarised): 5.5 min on 16 vCPUs (Intel Xeon).", "Our DFT code, PBEsol+U single point (18 atoms, 9 k-points, spin-polarised): 31 s on 4 vCPUs (Intel Xeon).", "Our DFT code, HSE06 single point (18 atoms, 30 k-points, spin-polarised): 3.8 min on 16 vCPUs (Intel Xeon).", "Together these used 2.5 vCPU-hours."]}}